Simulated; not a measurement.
{"formula": "C5H12Cl2N4OZn", "space_group": "P-1", "property": "band gap under pressure", "method": {"name": "r²SCAN+rVV10, from cells of slightly less and more volume with the shape and atoms relaxed, at 0 K", "program": "dft", "known_error": "In our tests of r²SCAN on nine mostly stiff crystals without moments, the gap's dE/d ln V was on average 1.0 eV from the measured one and its dE/dP 7 meV per GPa, though a soft crystal's error per GPa can be many times that."}, "notes": ["Its molecules, chains or layers are only weakly bound to one another, so the modulus, and any slope per GPa, is rough.", "The remaining notes are on the crystal's structure and ground state.", "In a crystal of molecules, the gap in r²SCAN+rVV10 was typically 35 to 45% narrower than by G₀W₀ in our tests."], "caution": "Some of these results are doubtful; see the notes after them.", "structure": {"cell": {"a": 7.413, "b": 7.856, "c": 8.944, "alpha": 101.71, "beta": 93.62, "gamma": 89.65}, "sites": [["Zn", "2i", 0.189, 0.2515, 0.1211], ["C", "2i", 0.2487, 0.1033, 0.5827], ["C", "2i", 0.2431, 0.2955, 0.8283], ["C", "2i", 0.2263, 0.6939, 0.2963], ["C", "2i", 0.2659, 0.6464, 0.1315], ["C", "2i", 0.3036, 0.4192, 0.6059], ["O", "2i", 0.2762, 0.4599, 0.9064], ["N", "2i", 0.1834, 0.1795, 0.8978], ["N", "2i", 0.231, 0.4855, 0.0626], ["N", "2i", 0.2831, 0.2728, 0.6814], ["N", "2i", 0.3317, 0.7668, 0.0654], ["H", "2i", 0.1044, 0.082, 0.5515], ["H", "2i", 0.1574, 0.0597, 0.8322], ["H", "2i", 0.1428, 0.8103, 0.3144], ["H", "2i", 0.1555, 0.5886, 0.3311], ["H", "2i", 0.1721, 0.4618, 0.5653], ["H", "2i", 0.3177, 0.0996, 0.4782], ["H", "2i", 0.3005, 0.0004, 0.6385], ["H", "2i", 0.3706, 0.5283, 0.6831], ["H", "2i", 0.3519, 0.7233, 0.3675], ["H", "2i", 0.3608, 0.888, 0.1272], ["H", "2i", 0.3589, 0.7425, 0.9537], ["H", "2i", 0.384, 0.3754, 0.5075], ["Cl", "2i", 0.0314, 0.7768, 0.7327], ["Cl", "2i", 0.4527, 0.1668, 0.2286]], "relaxed_in": "r²SCAN+rVV10", "starting_structure": "a measured one from the Crystallography Open Database"}, "values": {"gap_slope_with_pressure_meV_per_GPa": -54.4, "gap_slope_with_log_volume_eV": 0.57, "least_direct_gap_slope_with_log_volume_eV": 0.05, "hydrostatic_bulk_modulus_GPa": 10.4}, "ground_state": {"method": "r²SCAN+rVV10", "program": "dft", "energy_above_hull_meV_per_atom": 205, "band_gap_eV": 4.72, "magnetic_order": "none"}, "notes_on_the_results": {"notes": ["With 2% less and more volume (steps of 0.02 in ln V), and the shape and atoms relaxed, the pressure changes by +0.24 and −0.18 GPa, which is a bulk modulus of 10.4 GPa. Each 1% of volume changes a by 0.70%, b by −0.10% and c by 0.30%, and the angles too.", "The r²SCAN+rVV10 gap changes by −11 meV when squeezed and by +11 meV when stretched, so dE/d ln V is 0.57 eV and dE/dP is −54.4 meV per GPa.", "The least direct gap changes by −4 meV when squeezed and by −1 meV when stretched, so its dE/d ln V is 0.05 eV and its dE/dP is −5.2 meV per GPa. The two sides differ, so that slope is rough.", "A slope of under 1 eV in the volume is within the method's error, so even its sign is unsure.", "The remaining notes are on the crystal's structure and ground state.", "Its volume ends 9% smaller than in the measured structure from which it began. The calculation leaves out thermal and zero-point expansion."]}, "run_times": {"this_property": ["r²SCAN+rVV10 relaxation in a fixed cell, 11 runs (50 atoms, 80 k-points): from 32 s (1 step) to 2.6 min (11 steps) on 16 vCPUs (Intel Xeon), summing to 19 min.", "r²SCAN+rVV10 single point with band energies, 3 runs (50 atoms, bands at 55 k-points): from 19 s (24 k-points) to 23 s (18 k-points) on 16 vCPUs (Intel Xeon), summing to 62 s.", "Together these used 5.3 vCPU-hours."]}}